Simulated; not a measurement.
{"series": "Binding of C₅H₇O₂⁻, to give Zn(II) with n × acetylacetonate, at a net charge of +2 − n", "what_changes": "the number of ligands, n", "about": "These values are gathered from the members' own records, and the series may have further members that aren't given here. A pair of members is compared in the methods that have both. The methods disagree on it if two put it in opposite orders, each by more than any stated margin, and it's otherwise too close to tell if one is within that margin. Signs are counted likewise. A percentage is null where the mean size is within the margin. Agreement between methods doesn't show that they're right.", "quantities": [{"quantity": "log₁₀ K of binding, with 12 outer waters", "methods_and_checks": ["Single points in def2-TZVPD and SMD water, with any CCSD(T) in a local approximation (DLPNO) and near its basis limit, on B3LYP-D4's structures and vibrations of the lowest forms that a learned potential proposed, at 25 °C. Any CCSD(T) has ωB97M-V's outer waters. All methods share their arrangements, which scatter by about 6 kJ/mol a solute, so small differences between members may be chance. Against 553 binding constants that were measured, or follow from measured constants, ωB97M-V's values with 12 outer waters were 2.5 powers of ten off on average (50% of their mean size), with a mean error of +1.8. The other methods' average misses were: PBE0-D3(BJ) 3.3, r²SCAN-D4 2.9, CCSD(T) 2.5 (on 131). Between like-charged cases that differ only in the ion or the ligand, the 2741 changes were off by 67% of their measured mean size, and 92% of the 1754 of a power of ten or more had the right sign. Within one oxidation state, the 2708 changes were off by 67% of their measured mean size, and 92% of the 1736 of a power of ten or more had the right sign. The check of ωB97M-V, whose marks were 2 powers of ten, 50% and 85%, was missed."], "members": [{"member": "n = 1", "note": "[Zn(H₂O)₆]²⁺ + C₅H₇O₂⁻ ⇌ [Zn(C₅H₇O₂)(H₂O)₄]⁺ + 2 H₂O.", "ωB97M-V": 8.5, "PBE0-D3(BJ)": 9.7, "r²SCAN-D4": 8.7, "CCSD(T)": 8.8}, {"member": "n = 2", "note": "[Zn(C₅H₇O₂)(H₂O)₄]⁺ + C₅H₇O₂⁻ ⇌ [Zn(C₅H₇O₂)₂(H₂O)₂] + 2 H₂O.", "ωB97M-V": 6.2, "PBE0-D3(BJ)": 5.9, "r²SCAN-D4": 6.1}], "agreement": {"margin": 0.5, "all methods": {"on_each_member's_sign": {"agree": 2, "disagree": 0}, "on_each_pair's_order": {"agree": 1, "disagree": 0}}, "PBE0-D3(BJ) against ωB97M-V": {"on_each_member's_sign": {"agree": 2, "disagree": 0}, "on_each_pair's_order": {"agree": 1, "disagree": 0}, "mean_difference": 0.45, "mean_absolute_difference_as_percent_of_the_mean_size": 10.2, "mean_absolute_difference_in_changes_between_members_as_percent_of_their_mean_size": 65.2}, "r²SCAN-D4 against ωB97M-V": {"on_each_member's_sign": {"agree": 2, "disagree": 0}, "on_each_pair's_order": {"agree": 1, "disagree": 0}, "mean_difference": 0.05, "mean_absolute_difference_as_percent_of_the_mean_size": 2.0, "mean_absolute_difference_in_changes_between_members_as_percent_of_their_mean_size": 13.0}}}, {"quantity": "log₁₀ K of binding, with no outer waters", "methods_and_checks": ["Single points in def2-TZVPD and SMD water, with any CCSD(T) in a local approximation (DLPNO) and near its basis limit, on B3LYP-D4's structures and vibrations of the lowest forms that a learned potential proposed, at 25 °C. Each species' form was chosen by ωB97M-V, allowing for outer waters, and so needn't be its lowest without them, or in another method. Against 553 binding constants that were measured, or follow from measured constants, ωB97M-V's values with no outer waters were 9.3 powers of ten off on average (185% of their mean size), with a mean error of +9.3. The other methods' average misses were: PBE0-D3(BJ) 10.0, r²SCAN-D4 10.1, LC-ωPBE-D3(BJ) 10.4, CCSD(T) 9.1 (on 188). Between like-charged cases that differ only in the ion or the ligand, the 2741 changes were off by 121% of their measured mean size, and 93% of the 1754 of a power of ten or more had the right sign. Within one oxidation state, the 2708 changes were off by 120% of their measured mean size, and 93% of the 1736 of a power of ten or more had the right sign. The check of ωB97M-V, whose marks were 2 powers of ten, 50% and 85%, was missed."], "members": [{"member": "n = 1", "note": "[Zn(H₂O)₆]²⁺ + C₅H₇O₂⁻ ⇌ [Zn(C₅H₇O₂)(H₂O)₄]⁺ + 2 H₂O.", "ωB97M-V": 14.0, "PBE0-D3(BJ)": 13.8, "r²SCAN-D4": 13.8, "LC-ωPBE-D3(BJ)": 14.6, "CCSD(T)": 14.4}, {"member": "n = 2", "note": "[Zn(C₅H₇O₂)(H₂O)₄]⁺ + C₅H₇O₂⁻ ⇌ [Zn(C₅H₇O₂)₂(H₂O)₂] + 2 H₂O.", "ωB97M-V": 11.5, "PBE0-D3(BJ)": 11.1, "r²SCAN-D4": 11.1, "LC-ωPBE-D3(BJ)": 11.9}], "agreement": {"margin": 0.5, "all methods": {"on_each_member's_sign": {"agree": 2, "disagree": 0}, "on_each_pair's_order": {"agree": 1, "disagree": 0}}, "PBE0-D3(BJ) against ωB97M-V": {"on_each_member's_sign": {"agree": 2, "disagree": 0}, "on_each_pair's_order": {"agree": 1, "disagree": 0}, "mean_difference": -0.3, "mean_absolute_difference_as_percent_of_the_mean_size": 2.4, "mean_absolute_difference_in_changes_between_members_as_percent_of_their_mean_size": 8.0}, "r²SCAN-D4 against ωB97M-V": {"on_each_member's_sign": {"agree": 2, "disagree": 0}, "on_each_pair's_order": {"agree": 1, "disagree": 0}, "mean_difference": -0.3, "mean_absolute_difference_as_percent_of_the_mean_size": 2.4, "mean_absolute_difference_in_changes_between_members_as_percent_of_their_mean_size": 8.0}, "LC-ωPBE-D3(BJ) against ωB97M-V": {"on_each_member's_sign": {"agree": 2, "disagree": 0}, "on_each_pair's_order": {"agree": 1, "disagree": 0}, "mean_difference": 0.5, "mean_absolute_difference_as_percent_of_the_mean_size": 3.9, "mean_absolute_difference_in_changes_between_members_as_percent_of_their_mean_size": 8.0}}}, {"quantity": "the product's shortest bond from the centre to that ligand, in Å", "methods_and_checks": ["B3LYP-D4 in C-PCM water, with no outer waters. Each species' form was chosen by ωB97M-V, allowing for outer waters, and so needn't be its lowest without them, or in another method."], "members": [{"member": "n = 1", "note": "In [Zn(C₅H₇O₂)(H₂O)₄]⁺.", "B3LYP-D4": 2.027}, {"member": "n = 2", "note": "In [Zn(C₅H₇O₂)₂(H₂O)₂].", "B3LYP-D4": 2.04}]}]}